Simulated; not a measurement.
{"material": "amorphous Ti₀.₈In₀.₂O₁.₃₈N₀.₃₅ on Si", "family": "amorphous insulators on silicon, germanium and other cubic channels", "design": {"channel": "Si", "host": "Ti", "guest": "In", "share": 0.2, "nitrogen": 0.2}, "what": "one periodic stack of amorphous Ti₀.₈In₀.₂O₁.₃₈N₀.₃₅ and Si(001), with two interfaces", "formula": "In9Ti36N19O73Si88", "method": "A stack is periodic, with two abrupt interfaces on Si(001), and has no native oxide, interlayer, hydrogen or fixed charge. The insulator has just enough extra anions to take the electrons of the faces' cut bonds. The insulator was melted and quenched between the faces by the learned potential PET-MAD, with every mass set to 25 u, under restraints that keep the channel whole, its back bonds free of anions, the anions apart and the film unpolarised. Then r²SCAN relaxed it for up to about eight steps at one k-point, with the channel's inner planes held, and lined up the two sides by the potentials at their atoms. The insulator's edges are medians over 6 cells of the glass alone, which PET-MAD quenched and r²SCAN relaxed. They are from PBE0 with 1/ε∞ of exact exchange, in one snapshot of PET-MAD's zero-point and 300 K vibrations. The channel's edges are HSE06's at r²SCAN's lattice, with the valence edge raised as spin–orbit coupling raises r²SCAN's. The code is our DFT code, but for the channel's lattice and spin–orbit shift and the glass's ε∞, which are VASP's.", "check_against_measurements": {"summary": "This method failed its check, against internal photoemission from one group on 12 channels and photoemission from seven groups on silicon. Between channels, a change in the insulator's conduction edge over the channel's valence edge was 0.68 eV off (root mean square), where 0.5 was allowed and predicting no change gives 0.70. A change of insulator was 0.69 eV off for electrons, against 0.64, and 0.87 for holes, against 0.92. Without silica, both were about twice as far off as predicting no change. Against internal photoemission, the conduction edges of insulators other than silica lay 0.5 eV too low on silicon, on average, and 0.5 eV too high on germanium. Barriers for holes were 0.7 eV too high on average, and Al₂O₃'s and HfO₂'s on silicon 0.9 to 2.3 eV too high. Nine of the alloy channels weren't compared, SiGe among them. The channel's gap, which the barrier for electrons subtracts, is unchecked, as are the density, the permittivity and the bonds.", "properties": {}}, "caveats": ["The potential feels no long-range field, and it sets where the ions near the interface end up, and so the interface's dipole. Melting eight pairs again in r²SCAN moved their mean barriers by up to 0.7 eV, and the standard errors leave that out.", "A stack has a gap if r²SCAN gives it over 0.3 eV at its one k-point. The others are averaged in, and the mean is unsound if they are the majority.", "By our own rule, a cell is partly crystallised if its cations' strongest Bragg peak is over half a perfect crystal's. Glassy ones have 0.15 to 0.4 of it, and some lie between.", "The hybrid's gaps of these glasses can miss those of real films by about 2 eV either way. Silica's is 9.9 eV against a measured 8.9 (Afanas'ev and Stesmans, 2000)."], "against_photoemission": "This very pair wasn't compared. In the check's TiO₂ on Si, the barrier for holes is 1.13 eV above one group's measured value. Nitrogen moves the valence edge, and this design may miss by another amount.", "this_stack": {"electron_barrier_ev": null, "hole_barrier_ev": null, "r2scan_gap_at_one_k_point_ev": 0.28}, "mean_of_all_stacks": {"electron_barrier_ev": null, "hole_barrier_ev": null, "percent_with_a_gap": 40.0}, "partly_crystallised": false, "strongest_bragg_peak_of_the_cations": 0.228, "mean_atom_of_the_channel_faces": {"bonds_to_insulator_anions": 2.062, "bonds_to_insulator_cations": 0.125, "bonds_along_the_face": 0.0, "share_with_under_four_bonds": 0.0}, "largest_force_left_ev_angstrom": 0.124, "quench_ps": 14.4, "structure_from_learned_potential": {"lattice_angstrom": [[10.88, 0.0, 0.0], [0.0, 10.88, 0.0], [0.0, 0.0, 30.433]], "sites_fractional": [["Si", 0.9993, 0.9685, 0.4534], ["Si", 0.281, 0.2619, 0.4399], ["Si", 0.9914, 0.4297, 0.4638], ["Si", 0.2801, 0.7812, 0.4542], ["Si", 0.4859, 0.9926, 0.4484], ["Si", 0.7685, 0.2785, 0.4388], ["Si", 0.481, 0.472, 0.448], ["Si", 0.7686, 0.782, 0.45], ["Si", 0.127, 0.3756, 0.4051], ["Si", 0.3878, 0.123, 0.3972], ["Si", 0.1317, 0.8675, 0.4043], ["Si", 0.3811, 0.6322, 0.4082], ["Si", 0.6186, 0.3773, 0.3982], ["Si", 0.8879, 0.1206, 0.4069], ["Si", 0.624, 0.8781, 0.4038], ["Si", 0.8562, 0.6424, 0.3999], ["Si", 0.0033, 0.2495, 0.3591], ["Si", 0.2492, 0.9984, 0.358], ["Si", 0.0018, 0.7491, 0.3587], ["Si", 0.2512, 0.508, 0.3611], ["Si", 0.5026, 0.2514, 0.3539], ["Si", 0.7536, 0.0036, 0.3598], ["Si", 0.5022, 0.7495, 0.359], ["Si", 0.7477, 0.5031, 0.3567], ["Si", 0.125, 0.125, 0.3128], ["Si", 0.375, 0.375, 0.3128], ["Si", 0.125, 0.625, 0.3128], ["Si", 0.375, 0.875, 0.3128], ["Si", 0.625, 0.125, 0.3128], ["Si", 0.875, 0.375, 0.3128], ["Si", 0.625, 0.625, 0.3128], ["Si", 0.875, 0.875, 0.3128], ["Si", 0.0, 0.0, 0.2681], ["Si", 0.25, 0.25, 0.2681], ["Si", 0.0, 0.5, 0.2681], ["Si", 0.25, 0.75, 0.2681], ["Si", 0.5, 0.0, 0.2681], ["Si", 0.75, 0.25, 0.2681], ["Si", 0.5, 0.5, 0.2681], ["Si", 0.75, 0.75, 0.2681], ["Si", 0.125, 0.375, 0.2234], ["Si", 0.375, 0.125, 0.2234], ["Si", 0.125, 0.875, 0.2234], ["Si", 0.375, 0.625, 0.2234], ["Si", 0.625, 0.375, 0.2234], ["Si", 0.875, 0.125, 0.2234], ["Si", 0.625, 0.875, 0.2234], ["Si", 0.875, 0.625, 0.2234], ["Si", 0.0, 0.25, 0.1787], ["Si", 0.25, 0.0, 0.1787], ["Si", 0.0, 0.75, 0.1787], ["Si", 0.25, 0.5, 0.1787], ["Si", 0.5, 0.25, 0.1787], ["Si", 0.75, 0.0, 0.1787], ["Si", 0.5, 0.75, 0.1787], ["Si", 0.75, 0.5, 0.1787], ["Si", 0.125, 0.125, 0.1341], ["Si", 0.375, 0.375, 0.1341], ["Si", 0.125, 0.625, 0.1341], ["Si", 0.375, 0.875, 0.1341], ["Si", 0.625, 0.125, 0.1341], ["Si", 0.875, 0.375, 0.1341], ["Si", 0.625, 0.625, 0.1341], ["Si", 0.875, 0.875, 0.1341], ["Si", 0.0006, 0.9987, 0.089], ["Si", 0.2488, 0.2482, 0.0886], ["Si", 0.0023, 0.4966, 0.0872], ["Si", 0.2514, 0.7465, 0.0872], ["Si", 0.5006, 0.9976, 0.0875], ["Si", 0.7503, 0.247, 0.0868], ["Si", 0.5008, 0.4973, 0.0878], ["Si", 0.7526, 0.7455, 0.0895], ["Si", 0.1237, 0.3678, 0.0411], ["Si", 0.3655, 0.1159, 0.0434], ["Si", 0.1248, 0.8737, 0.0439], ["Si", 0.3718, 0.616, 0.041], ["Si", 0.6246, 0.3709, 0.0413], ["Si", 0.8736, 0.1161, 0.0421], ["Si", 0.6268, 0.866, 0.0442], ["Si", 0.8717, 0.6173, 0.0431], ["Si", 0.0134, 0.2227, 0.9962], ["Si", 0.223, 0.0114, 0.993], ["Si", 0.984, 0.7611, 0.0011], ["Si", 0.2679, 0.4684, 0.9928], ["Si", 0.4761, 0.2561, 0.0008], ["Si", 0.7757, 0.9594, 0.9979], ["Si", 0.5205, 0.723, 0.9988], ["Si", 0.7292, 0.5148, 0.9938], ["O", 0.5224, 0.1827, 0.9592], ["O", 0.3137, 0.0541, 0.5603], ["O", 0.7368, 0.4754, 0.8521], ["O", 0.4217, 0.7513, 0.8604], ["Ti", 0.7558, 0.761, 0.5559], ["In", 0.3356, 0.3631, 0.903], ["In", 0.6119, 0.1053, 0.9087], ["Ti", 0.28, 0.7095, 0.5623], ["O", 0.4876, 0.2173, 0.8648], ["N", 0.1348, 0.7965, 0.5889], ["N", 0.8167, 0.6051, 0.5674], ["Ti", 0.5981, 0.2257, 0.7523], ["Ti", 0.6414, 0.1564, 0.5293], ["O", 0.4013, 0.2289, 0.7663], ["O", 0.9585, 0.3001, 0.8572], ["O", 0.2773, 0.6207, 0.6197], ["Ti", 0.0386, 0.9221, 0.5648], ["Ti", 0.8016, 0.2682, 0.6681], ["O", 0.5423, 0.2789, 0.5509], ["N", 0.9443, 0.2772, 0.9517], ["O", 0.5027, 0.2539, 0.6881], ["N", 0.7809, 0.9124, 0.7797], ["O", 0.6765, 0.3076, 0.6275], ["N", 0.1831, 0.7066, 0.8735], ["O", 0.6179, 0.8026, 0.7197], ["Ti", 0.7362, 0.7517, 0.7679], ["O", 0.866, 0.1341, 0.6331], ["N", 0.2629, 0.9612, 0.942], ["N", 0.3673, 0.3276, 0.6032], ["O", 0.6023, 0.3859, 0.7871], ["In", 0.463, 0.0787, 0.8175], ["O", 0.2383, 0.1782, 0.482], ["O", 0.1481, 0.7411, 0.6935], ["N", 0.7128, 0.7386, 0.8947], ["O", 0.2998, 0.5411, 0.7694], ["O", 0.8951, 0.739, 0.7266], ["O", 0.3278, 0.5234, 0.55], ["N", 0.0783, 0.9797, 0.5038], ["O", 0.7272, 0.5791, 0.7383], ["Ti", 0.2601, 0.1798, 0.6025], ["O", 0.1938, 0.1842, 0.6618], ["O", 0.5365, 0.0384, 0.7506], ["In", 0.8432, 0.0238, 0.7272], ["O", 0.8399, 0.6429, 0.8094], ["N", 0.2273, 0.5021, 0.9393], ["O", 0.6449, 0.8385, 0.5942], ["O", 0.8607, 0.3765, 0.7748], ["Ti", 0.8205, 0.866, 0.9137], ["O", 0.242, 0.7232, 0.5013], ["O", 0.7576, 0.935, 0.6618], ["O", 0.1178, 0.1177, 0.9853], ["O", 0.0213, 0.5216, 0.7261], ["O", 0.7166, 0.251, 0.4873], ["Ti", 0.2306, 0.4466, 0.5978], ["O", 0.8699, 0.3871, 0.5813], ["O", 0.5577, 0.0552, 0.4902], ["O", 0.2296, 0.209, 0.9029], ["Ti", 0.8393, 0.6004, 0.6883], ["O", 0.9965, 0.3494, 0.5095], ["N", 0.397, 0.1048, 0.6361], ["N", 0.5945, 0.0706, 0.5893], ["O", 0.907, 0.1186, 0.7918], ["O", 0.9807, 0.2705, 0.6871], ["Ti", 0.4553, 0.9675, 0.6023], ["O", 0.7094, 0.7518, 0.4974], ["O", 0.3942, 0.8217, 0.5711], ["O", 0.0649, 0.6877, 0.9641], ["Ti", 0.7478, 0.4841, 0.7887], ["Ti", 0.7441, 0.4885, 0.608], ["In", 0.9627, 0.2251, 0.5623], ["O", 0.8201, 0.4446, 0.6665], ["In", 0.4112, 0.5575, 0.7045], ["O", 0.0809, 0.9699, 0.8659], ["O", 0.8814, 0.8768, 0.4596], ["O", 0.141, 0.4626, 0.6525], ["Ti", 0.647, 0.8103, 0.6593], ["Ti", 0.9706, 0.2712, 0.802], ["N", 0.8703, 0.8869, 0.569], ["Ti", 0.7691, 0.0329, 0.8228], ["Ti", 0.1043, 0.3841, 0.7031], ["N", 0.3526, 0.9216, 0.4674], ["O", 0.3762, 0.3611, 0.9812], ["O", 0.9548, 0.6493, 0.6479], ["O", 0.4724, 0.7803, 0.9536], ["O", 0.8618, 0.3974, 0.4396], ["O", 0.8408, 0.9923, 0.8747], ["O", 0.3758, 0.3668, 0.4584], ["N", 0.8827, 0.8575, 0.9752], ["Ti", 0.7614, 0.0041, 0.6012], ["Ti", 0.2831, 0.3678, 0.7815], ["O", 0.3714, 0.8125, 0.7561], ["O", 0.5357, 0.4998, 0.4966], ["Ti", 0.2188, 0.0541, 0.8902], ["In", 0.1716, 0.9153, 0.7348], ["Ti", 0.1004, 0.5984, 0.9157], ["O", 0.2863, 0.3831, 0.8368], ["O", 0.7172, 0.2644, 0.8929], ["Ti", 0.2497, 0.026, 0.5048], ["O", 0.3097, 0.0052, 0.8436], ["In", 0.3004, 0.6983, 0.8098], ["Ti", 0.1151, 0.6749, 0.6339], ["O", 0.5045, 0.4465, 0.8879], ["O", 0.0712, 0.0723, 0.5959], ["Ti", 0.5984, 0.3504, 0.8575], ["N", 0.7335, 0.19, 0.7147], ["O", 0.2764, 0.3517, 0.7112], ["N", 0.0247, 0.0042, 0.7015], ["N", 0.1176, 0.7843, 0.7852], ["Ti", 0.517, 0.2318, 0.6208], ["O", 0.9406, 0.7597, 0.8826], ["O", 0.8033, 0.1186, 0.5516], ["O", 0.7114, 0.6494, 0.651], ["O", 0.7131, 0.9864, 0.9492], ["Ti", 0.3497, 0.1915, 0.6999], ["Ti", 0.0336, 0.1186, 0.6597], ["Ti", 0.8242, 0.6197, 0.8703], ["O", 0.6641, 0.1682, 0.8031], ["Ti", 0.5827, 0.7998, 0.8583], ["Ti", 0.479, 0.4425, 0.5506], ["O", 0.7761, 0.4769, 0.9458], ["Ti", 0.9533, 0.5134, 0.5465], ["O", 0.978, 0.5642, 0.4866], ["O", 0.1187, 0.3147, 0.7705], ["O", 0.6103, 0.7244, 0.8056], ["Ti", 0.8667, 0.355, 0.9102], ["Ti", 0.0488, 0.6845, 0.7386], ["N", 0.6019, 0.9727, 0.8541], ["O", 0.4859, 0.8835, 0.6585], ["In", 0.3166, 0.7902, 0.9178], ["O", 0.0902, 0.5557, 0.5752], ["O", 0.319, 0.0215, 0.7162], ["O", 0.6231, 0.6191, 0.9873], ["O", 0.5836, 0.5105, 0.5883], ["O", 0.1396, 0.3007, 0.5814], ["Ti", 0.4662, 0.9098, 0.7236], ["O", 0.9592, 0.5219, 0.8935], ["Ti", 0.0681, 0.8188, 0.8479]]}, "structure_after_r2scan": {"lattice_angstrom": [[10.88, 0.0, 0.0], [0.0, 10.88, 0.0], [0.0, 0.0, 30.433]], "sites_fractional": [["Si", 0.9994, 0.9735, 0.4548], ["Si", 0.2824, 0.2664, 0.4411], ["Si", 0.9944, 0.4337, 0.4657], ["Si", 0.2806, 0.7858, 0.4552], ["Si", 0.4862, 0.997, 0.4497], ["Si", 0.7697, 0.2822, 0.4401], ["Si", 0.4813, 0.4754, 0.4482], ["Si", 0.7721, 0.785, 0.4526], ["Si", 0.1271, 0.3791, 0.4056], ["Si", 0.3867, 0.1257, 0.3979], ["Si", 0.1317, 0.871, 0.4057], ["Si", 0.3814, 0.6358, 0.4091], ["Si", 0.6188, 0.3787, 0.3991], ["Si", 0.8874, 0.1237, 0.4081], ["Si", 0.6258, 0.8799, 0.4049], ["Si", 0.8568, 0.6434, 0.4011], ["Si", 0.0036, 0.2506, 0.3598], ["Si", 0.2499, 0.999, 0.3581], ["Si", 0.0034, 0.7504, 0.3595], ["Si", 0.253, 0.5094, 0.3613], ["Si", 0.5032, 0.252, 0.3543], ["Si", 0.7551, 0.0049, 0.3603], ["Si", 0.5035, 0.7508, 0.3594], ["Si", 0.7488, 0.5036, 0.3575], ["Si", 0.125, 0.125, 0.3128], ["Si", 0.375, 0.375, 0.3128], ["Si", 0.125, 0.625, 0.3128], ["Si", 0.375, 0.875, 0.3128], ["Si", 0.625, 0.125, 0.3128], ["Si", 0.875, 0.375, 0.3128], ["Si", 0.625, 0.625, 0.3128], ["Si", 0.875, 0.875, 0.3128], ["Si", 0.0, 0.0, 0.2681], ["Si", 0.25, 0.25, 0.2681], ["Si", 0.0, 0.5, 0.2681], ["Si", 0.25, 0.75, 0.2681], ["Si", 0.5, 0.0, 0.2681], ["Si", 0.75, 0.25, 0.2681], ["Si", 0.5, 0.5, 0.2681], ["Si", 0.75, 0.75, 0.2681], ["Si", 0.125, 0.375, 0.2234], ["Si", 0.375, 0.125, 0.2234], ["Si", 0.125, 0.875, 0.2234], ["Si", 0.375, 0.625, 0.2234], ["Si", 0.625, 0.375, 0.2234], ["Si", 0.875, 0.125, 0.2234], ["Si", 0.625, 0.875, 0.2234], ["Si", 0.875, 0.625, 0.2234], ["Si", 0.0, 0.25, 0.1787], ["Si", 0.25, 0.0, 0.1787], ["Si", 0.0, 0.75, 0.1787], ["Si", 0.25, 0.5, 0.1787], ["Si", 0.5, 0.25, 0.1787], ["Si", 0.75, 0.0, 0.1787], ["Si", 0.5, 0.75, 0.1787], ["Si", 0.75, 0.5, 0.1787], ["Si", 0.125, 0.125, 0.1341], ["Si", 0.375, 0.375, 0.1341], ["Si", 0.125, 0.625, 0.1341], ["Si", 0.375, 0.875, 0.1341], ["Si", 0.625, 0.125, 0.1341], ["Si", 0.875, 0.375, 0.1341], ["Si", 0.625, 0.625, 0.1341], ["Si", 0.875, 0.875, 0.1341], ["Si", 0.0001, 0.9996, 0.0897], ["Si", 0.2485, 0.249, 0.0891], ["Si", 0.001, 0.4979, 0.0878], ["Si", 0.2506, 0.7482, 0.088], ["Si", 0.4993, 0.9991, 0.0881], ["Si", 0.7494, 0.2487, 0.0876], ["Si", 0.5014, 0.4978, 0.0878], ["Si", 0.7515, 0.7464, 0.0895], ["Si", 0.123, 0.3707, 0.0423], ["Si", 0.3648, 0.1168, 0.0437], ["Si", 0.1251, 0.8759, 0.0445], ["Si", 0.3714, 0.6198, 0.0422], ["Si", 0.627, 0.373, 0.0408], ["Si", 0.8728, 0.1187, 0.0436], ["Si", 0.6243, 0.8687, 0.0448], ["Si", 0.8725, 0.619, 0.043], ["Si", 0.0126, 0.2261, 0.9992], ["Si", 0.2202, 0.0151, 0.9946], ["Si", 0.9844, 0.7639, 0.0026], ["Si", 0.2672, 0.4734, 0.9958], ["Si", 0.4743, 0.2602, 0.0029], ["Si", 0.775, 0.9628, 0.0009], ["Si", 0.5186, 0.7262, 0.0], ["Si", 0.7294, 0.5208, 0.9941], ["O", 0.5126, 0.1927, 0.9587], ["O", 0.3102, 0.0611, 0.5616], ["O", 0.7349, 0.4794, 0.8547], ["O", 0.4148, 0.7622, 0.8627], ["Ti", 0.757, 0.7702, 0.5595], ["In", 0.3364, 0.3618, 0.9071], ["In", 0.6126, 0.1126, 0.9119], ["Ti", 0.2828, 0.7185, 0.5631], ["O", 0.4877, 0.2241, 0.8661], ["N", 0.1351, 0.8047, 0.5894], ["N", 0.8237, 0.6161, 0.5731], ["Ti", 0.6003, 0.2338, 0.7565], ["Ti", 0.6392, 0.1642, 0.5302], ["O", 0.4071, 0.2389, 0.7688], ["O", 0.963, 0.3034, 0.8599], ["O", 0.2772, 0.6323, 0.6206], ["Ti", 0.0394, 0.9314, 0.5661], ["Ti", 0.8022, 0.2788, 0.6703], ["O", 0.5407, 0.2866, 0.5525], ["N", 0.942, 0.2869, 0.9553], ["O", 0.5049, 0.2584, 0.6891], ["N", 0.7879, 0.9192, 0.7838], ["O", 0.6756, 0.3145, 0.6292], ["N", 0.1767, 0.7068, 0.8733], ["O", 0.6197, 0.8164, 0.7223], ["Ti", 0.7357, 0.7603, 0.7732], ["O", 0.8677, 0.1469, 0.6348], ["N", 0.2553, 0.9614, 0.9431], ["N", 0.3662, 0.3345, 0.6057], ["O", 0.6066, 0.3913, 0.7892], ["In", 0.464, 0.0817, 0.8207], ["O", 0.2386, 0.185, 0.4838], ["O", 0.1611, 0.7643, 0.6915], ["N", 0.7078, 0.7455, 0.8993], ["O", 0.3218, 0.5431, 0.7746], ["O", 0.8864, 0.7423, 0.7312], ["O", 0.3299, 0.532, 0.5526], ["N", 0.0788, 0.9867, 0.5054], ["O", 0.721, 0.5872, 0.7414], ["Ti", 0.2584, 0.1856, 0.6043], ["O", 0.1942, 0.1912, 0.6644], ["O", 0.5386, 0.0453, 0.7546], ["In", 0.8433, 0.0353, 0.7312], ["O", 0.8292, 0.6513, 0.8147], ["N", 0.228, 0.5072, 0.9419], ["O", 0.6456, 0.8536, 0.5962], ["O", 0.8699, 0.3911, 0.7779], ["Ti", 0.8192, 0.8729, 0.9168], ["O", 0.2415, 0.7296, 0.5029], ["O", 0.756, 0.9524, 0.6641], ["O", 0.115, 0.1207, 0.9865], ["O", 0.0559, 0.5303, 0.7346], ["O", 0.7177, 0.2568, 0.489], ["Ti", 0.2309, 0.4527, 0.6], ["O", 0.8666, 0.3935, 0.5811], ["O", 0.5546, 0.0616, 0.4921], ["O", 0.2276, 0.2082, 0.9064], ["Ti", 0.8235, 0.6152, 0.6908], ["O", 0.0014, 0.354, 0.5115], ["N", 0.3953, 0.1123, 0.6371], ["N", 0.5939, 0.0813, 0.5916], ["O", 0.9082, 0.1297, 0.7947], ["O", 0.9809, 0.284, 0.6894], ["Ti", 0.4562, 0.977, 0.6036], ["O", 0.7146, 0.7554, 0.5007], ["O", 0.3961, 0.831, 0.5728], ["O", 0.0674, 0.6953, 0.9645], ["Ti", 0.7513, 0.4922, 0.792], ["Ti", 0.744, 0.4911, 0.6086], ["In", 0.9627, 0.2307, 0.5633], ["O", 0.8133, 0.4582, 0.6675], ["In", 0.4174, 0.5604, 0.7085], ["O", 0.0808, 0.9613, 0.8654], ["O", 0.8841, 0.8797, 0.4635], ["O", 0.1507, 0.4679, 0.6553], ["Ti", 0.6444, 0.8278, 0.6622], ["Ti", 0.9763, 0.2796, 0.8044], ["N", 0.8717, 0.8947, 0.5732], ["Ti", 0.7731, 0.0402, 0.8269], ["Ti", 0.1107, 0.3913, 0.7065], ["N", 0.3545, 0.9247, 0.4694], ["O", 0.3745, 0.3662, 0.9843], ["O", 0.9702, 0.6524, 0.6623], ["O", 0.4678, 0.7811, 0.9544], ["O", 0.863, 0.401, 0.4427], ["O", 0.8453, 0.0021, 0.8781], ["O", 0.3769, 0.3704, 0.4606], ["N", 0.8803, 0.8605, 0.9777], ["Ti", 0.7611, 0.0155, 0.6032], ["Ti", 0.2893, 0.3726, 0.7853], ["O", 0.3699, 0.8254, 0.7598], ["O", 0.5375, 0.5064, 0.4967], ["Ti", 0.2139, 0.0547, 0.8916], ["In", 0.1743, 0.9262, 0.7377], ["Ti", 0.1001, 0.5994, 0.9173], ["O", 0.283, 0.3818, 0.8407], ["O", 0.7174, 0.2701, 0.8958], ["Ti", 0.2507, 0.0319, 0.5056], ["O", 0.3061, 0.0134, 0.8445], ["In", 0.2968, 0.7045, 0.8113], ["Ti", 0.1212, 0.6869, 0.6355], ["O", 0.5032, 0.4511, 0.8911], ["O", 0.0722, 0.0791, 0.5981], ["Ti", 0.5978, 0.3566, 0.8605], ["N", 0.7353, 0.2021, 0.7172], ["O", 0.2823, 0.3596, 0.714], ["N", 0.0243, 0.0174, 0.705], ["N", 0.1126, 0.7848, 0.783], ["Ti", 0.516, 0.2397, 0.6226], ["O", 0.934, 0.7631, 0.886], ["O", 0.8014, 0.1253, 0.5538], ["O", 0.7094, 0.669, 0.652], ["O", 0.7138, 0.994, 0.9521], ["Ti", 0.3521, 0.2018, 0.7027], ["Ti", 0.0339, 0.1298, 0.6626], ["Ti", 0.8159, 0.6223, 0.8775], ["O", 0.6677, 0.174, 0.8059], ["Ti", 0.5768, 0.8077, 0.8629], ["Ti", 0.4803, 0.4509, 0.5503], ["O", 0.7764, 0.4918, 0.9445], ["Ti", 0.9538, 0.5215, 0.5483], ["O", 0.981, 0.5688, 0.4888], ["O", 0.1254, 0.314, 0.7722], ["O", 0.6042, 0.74, 0.8093], ["Ti", 0.8684, 0.3598, 0.9122], ["Ti", 0.0495, 0.6964, 0.7321], ["N", 0.6038, 0.9801, 0.8581], ["O", 0.4845, 0.8965, 0.6611], ["In", 0.3078, 0.7882, 0.9203], ["O", 0.0871, 0.5607, 0.5789], ["O", 0.3208, 0.0352, 0.7195], ["O", 0.6219, 0.6232, 0.9885], ["O", 0.5852, 0.5184, 0.5882], ["O", 0.1395, 0.308, 0.5843], ["Ti", 0.466, 0.9194, 0.7269], ["O", 0.9593, 0.5249, 0.8953], ["Ti", 0.058, 0.8135, 0.8469]]}, "definitions": "The barrier for holes is the channel's valence edge less the insulator's, and that for electrons is the insulator's conduction edge less the channel's. By our own rule, the glass's valence edge passes over one filled level for every 20 anions, which in oxides usually puts it 0.2 to 0.7 eV under the highest, and with nitrogen can put it further. Its conduction edge passes over up to as many empty levels that are spread over fewer than ten atoms.", "notes_on_the_results": {"why_null": "Most of this design's stacks have no gap, so charge can cross their interfaces and pin the line-up. The mean barriers are left null, as are those of each stack with no gap."}, "run_times": ["r²SCAN and HSE06 on the channel's crystal in our DFT code (8 atoms): 26 s on 16 vCPUs (Intel Xeon).", "melt, quench and vibrations of the glass with PET-MAD, 6 runs (109 atoms): 823 to 2,716 s each on 4 vCPUs (AMD EPYC, Intel Xeon).", "r²SCAN relaxation of the glass in our DFT code, 6 runs (109 atoms): 201 to 490 s each on 16 vCPUs (AMD EPYC, Intel Xeon).", "levels of the glass in our DFT code, once with HSE06 and twice with dielectric-dependent PBE0, 6 runs (109 atoms): 264 to 1,374 s each on 16 vCPUs (AMD EPYC, Intel Xeon).", "melt and quench of the insulator on the channel with PET-MAD, 10 runs (225 atoms): 664 to 1,146 s each on 16 vCPUs (AMD EPYC, Intel Xeon).", "r²SCAN relaxation of the stack in our DFT code, 10 runs (225 atoms): 151 to 604 s each on 16 vCPUs (AMD EPYC, Intel Xeon)."]}